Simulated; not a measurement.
{"formula": "BiSb", "space_group": "Imm2", "property": "plasma frequency and Fermi velocity", "method": {"name": "r²SCAN+rVV10", "program": "The DFT code and BoltzTraP2 26.3.1", "known_error": "In our tests on 28 metals, its plasma frequencies missed the measured ones by 13% in the median and were mostly too high, most of all in the magnets Fe and FeSn, at 1.7 and 2.6 times the measured."}, "caution": "Some of these results are doubtful; see the notes after them.", "values": {"plasma_frequency_eV": null, "rms_fermi_velocity_1e5_m_per_s": null, "resistivity_times_mean_free_path_1e-16_ohm_m2": null}, "structure": {"cell": {"a": 4.401, "b": 6.33, "c": 4.743}, "sites": [["Bi", "2a", 0, 0, 0], ["Sb", "2b", 0, 0.5, 0.0802]], "relaxed_in": "r²SCAN+rVV10", "starting_structure": "a calculated one from the Open Quantum Materials Database"}, "ground_state": {"method": "r²SCAN+rVV10", "program": "dft", "energy_above_hull_meV_per_atom": 9, "magnetic_order": "none"}, "notes_on_the_results": {"notes": ["The sums over the Fermi surface are at 300 K, without spin–orbit coupling. The plasma frequency is Drude's, unscreened. All electrons are taken to have one mean free path λ, which isn't calculated. Correlations that make electrons heavier are left out. The figures below failed a check, so they are only a guide, and aren't given as values.", "The plasma frequency is 1.17 eV along b, 0.64 along a and 0.53 along c, with a root mean square of 0.83. The root-mean-square velocity is 5.60 × 10⁵ m/s. On their own k-mesh, these sums have 0.028 states per eV and atom at the Fermi level.", "The resistivity times λ is 247 × 10⁻¹⁶ Ω m² along b, 718 along a and 830 along c, with a harmonic mean of 451.", "These figures aren't settled: between the two densest k-meshes that were used, the lowest, the middle and the highest plasma frequency differ by 0.02, 0.02 and 0.10 eV, and their root mean square by 7%.", "A check of the slopes at some points suggests that the interpolation makes the plasma frequency about 4% too low.", "The remaining notes are on the crystal's structure and ground state.", "The crystal lies 9 meV per atom above another structure of this formula, one from the Materials Project in space group R3m.", "The ground state's bands, in r²SCAN+rVV10, touch or overlap only slightly, and that functional can close a real gap."]}, "run_times": {"this_property": ["r²SCAN+rVV10 single point with band energies, 6 runs (2 atoms, 9×9×9 k-mesh): from 9 s (bands at 320 k-points) to 24 s (bands at 512 k-points) on 4 vCPUs (Intel Xeon), summing to 87 s.", "r²SCAN+rVV10 single point with band energies, 4 runs (2 atoms, 9×9×9 k-mesh): from 4 s (bands at 1,331 k-points) to 32 s (bands at 4,854 k-points) on 16 vCPUs, summing to 73 s.", "BoltzTraP2, band interpolation and Boltzmann transport, 3 runs (2 atoms, 2 bands): from 5 s (188 irreducible k-points) to 11 s (1,331 irreducible k-points) on 4 vCPUs (AMD EPYC), summing to 21 s.", "BoltzTraP2, band interpolation and Boltzmann transport, 2 runs (2 atoms, 2 bands): 62 s (3,736 irreducible k-points) and 6.6 min (9,708 irreducible k-points) on 32 vCPUs (AMD EPYC).", "Together these used 4.5 vCPU-hours."]}}